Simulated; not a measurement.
{"formula": "CaPt3As", "space_group": "I4mm", "property": "plasma frequency and Fermi velocity", "method": {"name": "r²SCAN", "program": "The DFT code and BoltzTraP2 26.3.1", "known_error": "In our tests on 28 metals, its plasma frequencies missed the measured ones by 13% in the median and were mostly too high, most of all in the magnets Fe and FeSn, at 1.7 and 2.6 times the measured."}, "notes": ["BoltzTraP2 interpolated the bands from 187 irreducible k-points. The sums over the Fermi surface are at 300 K, without spin–orbit coupling. The plasma frequency is Drude's, unscreened. All electrons are taken to have one mean free path λ, which isn't calculated. Correlations that make electrons heavier are left out."], "values": {"plasma_frequency_eV": 3.74, "rms_fermi_velocity_1e5_m_per_s": 4.18, "resistivity_times_mean_free_path_1e-16_ohm_m2": 15.3, "lowest_plasma_frequency_eV": 3.49, "highest_plasma_frequency_eV": 4.19, "resistivity_times_mean_free_path_along_best_axis_1e-16_ohm_m2": 12.4, "resistivity_times_mean_free_path_along_worst_axis_1e-16_ohm_m2": 17.4}, "structure": {"cell": {"a": 4.052, "c": 11.202}, "sites": [["Ca", "2a", 0, 0, 0], ["Pt", "2a", 0, 0, 0.4211], ["Pt", "4b", 0, 0.5, 0.2538], ["As", "2a", 0, 0, 0.6286]], "relaxed_in": "r²SCAN", "starting_structure": "a calculated one from the Alexandria database"}, "ground_state": {"method": "r²SCAN", "program": "dft", "energy_above_hull_meV_per_atom": 37, "magnetic_order": "none"}, "notes_on_the_results": {"notes": ["The plasma frequency is 3.49 eV in the ab plane and 4.19 along c, with a root mean square of 3.74. On their own k-mesh, these sums have 0.56 states per eV and atom at the Fermi level.", "The resistivity times λ is 17.4 × 10⁻¹⁶ Ω m² in the ab plane and 12.4 along c, with a harmonic mean of 15.3."]}, "run_times": {"this_property": ["r²SCAN single point with band energies, 3 runs (5 atoms, 512 k-points): from 20 s (bands at 89 k-points) to 40 s (bands at 320 k-points) on 4 vCPUs (Intel Xeon), summing to 88 s.", "BoltzTraP2, band interpolation and Boltzmann transport, 2 runs (5 atoms, 4 bands): 3 s (89 irreducible k-points) and 3 s (187 irreducible k-points) on 4 vCPUs (AMD EPYC).", "Together these used 6.3 vCPU-minutes."]}}